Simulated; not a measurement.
{"formula": "C8H12Br2O", "space_group": "P-1", "property": "refractive index and optical absorption", "method": {"name": "r²SCAN+rVV10 by independent particles, moved to HSE06's gap, without excitons, local fields, phonons or spin–orbit coupling", "program": "dft", "known_error": "In our tests on three crystals of molecules or rare-gas atoms the refractive index was 6 to 9% too high, partly because their relaxed cells are denser than the measured ones."}, "notes": ["Local fields, which are strong in a molecule or a molecular ion, would lower the index most along its bonds, and can halve the birefringence, though they hardly changed a carbonate's.", "The onsets rest on HSE06's gap, which is too narrow in such crystals, and leave out excitons, which lower a real edge and so take back much of that error, or reverse it. In our two tests, that gap lay 0.3 and 0.4 eV above the measured edge of absorption.", "Coordinates of k are in the reciprocal axes of the conventional cell.", "The remaining notes are on the crystal's structure and ground state.", "In a crystal of molecules, the gap in r²SCAN+rVV10 was typically 35 to 45% narrower than by G₀W₀ in our tests."], "values": {"refractive_index_at_long_wavelengths": 1.72, "electronic_permittivity": 2.94, "refractive_index_at_589_nm": 1.74, "refractive_index_at_589_nm_by_polarisation": {"at 13° from a": 1.66, "at 42° from b": 1.74, "at 18° from c": 1.8}, "birefringence_at_long_wavelengths": 0.128, "birefringence_at_589_nm": 0.138, "abbe_number": 50, "onset_of_direct_absorption_at_1_per_μm_eV": 5.92, "onset_above_band_gap_eV": 0.05, "onset_of_direct_absorption_at_10_per_μm_eV": 6.11, "direct_absorption_at_589_nm_per_μm": 0, "efficiency_of_an_ideal_solar_cell_0.5_μm_thick_by_direct_absorption_percent": 0.0}, "structure": {"cell": {"a": 7.489, "b": 7.595, "c": 8.355, "alpha": 111.75, "beta": 100.22, "gamma": 89.91}, "sites": [["C", "2i", 0.002, 0.268, 0.1181], ["C", "2i", 0.0299, 0.7838, 0.7283], ["C", "2i", 0.1425, 0.297, 0.4084], ["C", "2i", 0.1469, 0.4361, 0.2024], ["C", "2i", 0.3057, 0.1743, 0.3911], ["C", "2i", 0.3269, 0.4128, 0.1361], ["C", "2i", 0.3834, 0.1209, 0.2244], ["C", "2i", 0.4622, 0.2961, 0.2046], ["H", "2i", 0.0569, 0.9356, 0.7627], ["H", "2i", 0.0489, 0.1499, 0.0172], ["H", "2i", 0.1213, 0.6896, 0.9455], ["H", "2i", 0.0909, 0.5657, 0.1935], ["H", "2i", 0.117, 0.3393, 0.5419], ["H", "2i", 0.1436, 0.7117, 0.6728], ["H", "2i", 0.2826, 0.0373, 0.1086], ["H", "2i", 0.3911, 0.5522, 0.164], ["H", "2i", 0.4146, 0.2436, 0.504], ["H", "2i", 0.4377, 0.7463, 0.8807], ["H", "2i", 0.4937, 0.0293, 0.2348], ["H", "2i", 0.4625, 0.6091, 0.6668], ["O", "2i", 0.1913, 0.4691, 0.3868], ["Br", "2i", 0.2397, 0.9383, 0.424], ["Br", "2i", 0.2741, 0.3035, 0.8739]], "relaxed_in": "r²SCAN+rVV10", "starting_structure": "a measured one from the Crystallography Open Database"}, "ground_state": {"method": "r²SCAN+rVV10", "program": "dft", "energy_above_hull_meV_per_atom": 128, "magnetic_order": "none"}, "notes_on_the_results": {"notes": ["Every transition is moved up by 1.13 eV, which makes the least direct gap 5.90 eV, as in HSE06. The band gap in HSE06 is 5.87 eV, and without phonons nothing is absorbed between the two.", "The transition across r²SCAN+rVV10's least direct gap, at the zone-boundary point k = (0.5, 0.5, −0.5), is forbidden or nearly so: its Kane energy 2|p|²/m is under 0.01 eV. The first transition at that point whose mean Kane energy is 1 eV or more lies 2.07 eV higher.", "Some polarisation reaches 1 per μm at 5.90 eV, and at 6.39 eV all of them do, a spread of 0.49 eV. The first polarisation lies at 50° from c and the last nearly perpendicular to the bc plane, 73° apart.", "Up to 13 eV, the mean ε₂, smoothed by 0.1 eV, has peaks of 1.2 at 6.7 eV and 3.2 at 9.6 eV.", "The remaining notes are on the crystal's structure and ground state.", "Its volume ends 7% smaller than in the measured structure from which it began. The calculation leaves out thermal and zero-point expansion."]}, "run_times": {"this_property": ["HSE06 single point with band energies (46 atoms, 18 k-points, bands at 9 k-points): 27 s on 16 vCPUs (AMD EPYC).", "r²SCAN+rVV10 single point with independent-particle optics (46 atoms, 48 k-points, 172 bands, k·p interpolation between the k-points): 32 s on 16 vCPUs (AMD EPYC).", "r²SCAN+rVV10 single point with independent-particle optics (46 atoms, 48 k-points, 1 k-point for the optics, 74 empty bands): 24 s on 16 vCPUs (AMD EPYC).", "Together these used 22 vCPU-minutes."]}}